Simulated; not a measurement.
{"material": "Tl(0001) on BeO(10−10) (wurtzite structure)", "family": "metal films on oxides and halides", "design": {"metal": "Tl(0001)", "substrate": "BeO(10-10)"}, "interface": "Tl(0001) on BeO(10−10) (wurtzite structure)", "metal_structure": "hcp", "model": "A clean film on a clean face, at 0 K. It is strained to a common cell with at least six of its atoms to a layer, and never to a smaller one or a multiple of that, even where the two lattices match, so it usually meets the face at many different sites. The work of adhesion is the work to part them, or twice the metal's surface energy if that is less. The contact angle follows from it by the Young–Dupré equation.", "method": "r²SCAN+rVV10 with PAW, in the DFT code. The learned potential PET-MAD searched for the face's reconstruction and the film's placing, and DFT relaxed the lowest that it found, with the ceramic's lower half held and the film's outer layers rigid. There is no dipole correction. Each material's crystal, the ceramic's surface energy and the metal's were calculated once beforehand, and aren't among this design's timed runs. The crystals are from the DFT code, and a surface energy whose method isn't given above is from the DFT code.", "check_against_measurements": {"summary": "The work of adhesion was compared with published wetting, mostly read at second hand (Harding 1970, Ogino 1973, Li 1992, Gladkikh 2015, and others). Nearly all is of liquid drops, whose works were divided by 0.78, the median ratio of the liquids' measured tensions to the calculated surface energies. On 46 pairs, changes were 0.73 J/m² off, against 0.84 for predicting none, but changes of substrate alone were no better than predicting none, and Fe, Co and Ni on silica came out about 1 J/m² too low. So the least change is supported only for a change of metal. A single contact angle, fitted to all pairs, does better, at 0.60. Pairs that reacted in the laboratory were left out, though some are allowed here, such as Ti on MgO. The angle was not scored, and the height and the barrier are unchecked. Three pairs that were found later, on Y₂O₃ and BaTiO₃, were missed by 0.4 to 0.6 J/m², and leave those figures nearly as they are. Only 16 of the listed crystals were compared, so the rest are unchecked, as are films of Sb, Bi and compounds.", "properties": {"work of adhesion": {"bar": "missed, with an error in a change of 0.73 J/m² where at most 0.45 was allowed, and 73% of signs right where 80% were needed", "least_change_taken_as_resolved": "0.8 J/m²"}}, "failed": {"a work of adhesion's change between two substrates": "an error in a change of 0.68 J/m², against a bar of 0.45 and 0.60 for predicting no change"}}, "work_of_adhesion_J_per_m2": 0.42, "work_to_part_J_per_m2": 0.42, "work_to_part_before_sides_relax_J_per_m2": 0.43, "work_to_part_by_PET_MAD_J_per_m2": 0.32, "given_back_as_sides_relax_J_per_m2": {"film": 0.0, "ceramic": 0.01}, "contact_angle_degrees": 96, "metal_surface_energy_J_per_m2": 0.47, "ceramic_surface_energy_mean_of_both_faces_J_per_m2": 1.71, "first_layer_above_highest_ceramic_atom_angstrom": 2.97, "first_layer_to_nearest_ceramic_atom": {"Tl–Be": {"least_angstrom": 3.21, "mean_angstrom": 3.46, "film_atoms": 7, "film_atoms_near_the_least": 5, "near_means_within_angstrom": 0.35}, "Tl–O": {"least_angstrom": 2.97, "mean_angstrom": 3.3, "film_atoms": 7, "film_atoms_near_the_least": 4, "near_means_within_angstrom": 0.35}}, "in_the_top_angstrom_of_a_cell_of_the_bare_face": "2 O and 2 Be", "area_angstrom2": 70.3, "film_principal_strains": [0.0082, -0.0548], "angle_as_laid_between_film_shortest_in_plane_bond_and_face_shortest_repeat_degrees": 10.2, "k_mesh": [3, 3, 1], "electron_barrier_with_HSE06_edges_eV": 4.45, "ceramic_HSE06_gap_on_its_mesh_eV": 9.62, "barrier_range_over_the_middle_atoms_eV": 0.49, "barrier_definition": "The bulk's HSE06 conduction edge, lined up on the electrostatic potential at the slab's middle atoms, less the slab's r²SCAN+rVV10 Fermi level. The range is the span of those atoms' line-ups. That span is between single sites of a thin, relaxed slab, and isn't the mean's error. In 173 test designs the innermost atoms alone moved the mean by at most about 0.25 eV.", "structure_relaxed_by_PET_MAD": {"cell_angstrom": [[0.0, 8.725, 0.0], [-8.06, -4.362, 0.0], [0.0, 0.0, 30.261]], "elements": ["Be", "Be", "Be", "Be", "Be", "Be", "O", "O", "O", "O", "O", "O", "Be", "Be", "Be", "Be", "Be", "Be", "O", "O", "O", "O", "O", "O", "Be", "Be", "Be", "Be", "Be", "Be", "O", "O", "O", "O", "O", "O", "Be", "Be", "Be", "Be", "Be", "Be", "O", "O", "O", "O", "O", "O", "Be", "Be", "Be", "Be", "Be", "Be", "O", "O", "O", "O", "O", "O", "Be", "Be", "Be", "Be", "Be", "Be", "O", "O", "O", "O", "O", "O", "Be", "Be", "Be", "Be", "Be", "Be", "O", "O", "O", "O", "O", "O", "Be", "Be", "Be", "Be", "Be", "Be", "O", "O", "O", "O", "O", "O", "Tl", "Tl", "Tl", "Tl", "Tl", "Tl", "Tl", "Tl", "Tl", "Tl", "Tl", "Tl", "Tl", "Tl", "Tl", "Tl", "Tl", "Tl", "Tl", "Tl", "Tl", "Tl", "Tl", "Tl", "Tl", "Tl", "Tl", "Tl"], "positions_angstrom": [[-2.687, -0.842, 5.75], [-2.687, 3.52, 5.75], [-0.0, 7.883, 5.75], [-0.0, 3.52, 5.75], [-5.374, 3.52, 5.75], [-5.374, -0.842, 5.75], [-2.688, 2.053, 5.5], [-2.688, 6.415, 5.5], [-0.001, 2.053, 5.5], [-0.001, 6.415, 5.5], [-5.374, -2.309, 5.5], [-5.374, 2.053, 5.5], [-4.031, 1.495, 6.079], [-4.031, 5.857, 6.079], [-1.344, 1.495, 6.079], [-1.344, 5.857, 6.079], [-6.717, -2.868, 6.079], [-6.717, 1.495, 6.079], [-4.031, 4.211, 6.15], [-4.031, -0.152, 6.15], [-1.344, 4.211, 6.15], [-1.344, -0.152, 6.15], [-6.718, -0.152, 6.15], [-6.718, 4.211, 6.15], [-4.03, 0.046, 7.84], [-4.03, 4.408, 7.84], [-1.344, 0.046, 7.84], [-1.344, 4.408, 7.84], [-6.717, 4.408, 7.84], [-6.717, 0.046, 7.84], [-4.03, 1.653, 7.819], [-4.03, 6.016, 7.819], [-1.344, 1.653, 7.819], [-1.344, 6.016, 7.819], [-6.717, -2.709, 7.819], [-6.717, 1.653, 7.819], [-2.687, 2.186, 8.544], [-2.687, 6.549, 8.544], [-0.0, 2.186, 8.544], [-0.0, 6.549, 8.544], [-5.373, -2.176, 8.544], [-5.373, 2.186, 8.544], [-2.687, 3.834, 8.544], [-2.687, -0.528, 8.544], [-0.0, 3.834, 8.544], [-0.0, 8.196, 8.544], [-5.373, -0.528, 8.544], [-5.373, 3.834, 8.544], [-2.688, 0.005, 10.121], [-2.686, 4.367, 10.121], [-0.0, 0.006, 10.122], [0.001, 4.367, 10.122], [-5.374, 4.368, 10.122], [-5.374, 0.004, 10.122], [-2.686, 1.646, 10.147], [-2.686, 6.008, 10.145], [0.001, 1.646, 10.147], [0.001, 6.009, 10.146], [-5.373, -2.717, 10.146], [-5.373, 1.646, 10.147], [-4.03, 2.224, 10.815], [-4.029, -2.139, 10.814], [-1.343, 2.225, 10.814], [-1.343, 6.586, 10.814], [-6.715, -2.137, 10.815], [-6.716, 2.224, 10.816], [-4.03, 3.83, 10.864], [-4.029, -0.532, 10.864], [-1.342, 3.83, 10.862], [-1.343, -0.531, 10.864], [-6.715, -0.532, 10.866], [-6.717, 3.832, 10.869], [-4.03, -0.702, 12.57], [-4.024, 3.662, 12.566], [-1.348, -0.701, 12.566], [-1.342, 3.665, 12.57], [-6.717, 3.66, 12.574], [-6.715, -0.7, 12.58], [-4.031, 2.019, 12.531], [-4.029, 6.378, 12.526], [-1.343, 2.019, 12.531], [-1.343, 6.382, 12.525], [-6.714, -2.346, 12.534], [-6.717, 2.02, 12.533], [-2.687, 1.327, 12.905], [-2.685, 5.687, 12.904], [-8.06, -3.032, 12.907], [-8.062, 1.324, 12.902], [-5.369, 5.69, 12.911], [-5.374, 1.323, 12.908], [-2.686, 4.219, 13.186], [-2.688, -0.143, 13.19], [0.0, 4.22, 13.188], [-0.004, 8.582, 13.197], [-5.37, -0.144, 13.193], [-5.371, 4.216, 13.198], [-3.981, 9.137, 16.145], [-6.308, 6.691, 16.349], [-9.751, 7.307, 16.245], [-5.125, 3.588, 16.034], [-7.416, 9.775, 16.305], [-10.888, 1.694, 16.397], [-8.568, 4.156, 16.061], [-10.35, 3.977, 19.151], [-4.612, 5.82, 19.21], [-8.074, 6.447, 19.203], [-3.465, 11.446, 19.158], [-5.73, 8.947, 19.179], [-9.19, 9.57, 19.204], [-6.899, 3.346, 19.136], [-3.894, 9.357, 22.002], [-6.197, 6.864, 22.002], [-9.651, 7.488, 22.002], [-5.045, 3.748, 22.002], [-7.348, 9.98, 22.002], [-10.802, 1.879, 22.002], [-8.499, 4.372, 22.002], [-10.418, 3.748, 24.761], [-4.661, 5.618, 24.761], [-8.116, 6.241, 24.761], [-3.51, 11.227, 24.761], [-5.813, 8.734, 24.761], [-9.267, 9.357, 24.761], [-6.964, 3.125, 24.761]]}, "structure_relaxed_by_DFT": {"cell_angstrom": [[0.0, 8.725, 0.0], [-8.06, -4.362, 0.0], [0.0, 0.0, 30.261]], "elements": ["Be", "Be", "Be", "Be", "Be", "Be", "O", "O", "O", "O", "O", "O", "Be", "Be", "Be", "Be", "Be", "Be", "O", "O", "O", "O", "O", "O", "Be", "Be", "Be", "Be", "Be", "Be", "O", "O", "O", "O", "O", "O", "Be", "Be", "Be", "Be", "Be", "Be", "O", "O", "O", "O", "O", "O", "Be", "Be", "Be", "Be", "Be", "Be", "O", "O", "O", "O", "O", "O", "Be", "Be", "Be", "Be", "Be", "Be", "O", "O", "O", "O", "O", "O", "Be", "Be", "Be", "Be", "Be", "Be", "O", "O", "O", "O", "O", "O", "Be", "Be", "Be", "Be", "Be", "Be", "O", "O", "O", "O", "O", "O", "Tl", "Tl", "Tl", "Tl", "Tl", "Tl", "Tl", "Tl", "Tl", "Tl", "Tl", "Tl", "Tl", "Tl", "Tl", "Tl", "Tl", "Tl", "Tl", "Tl", "Tl", "Tl", "Tl", "Tl", "Tl", "Tl", "Tl", "Tl"], "positions_angstrom": [[-2.687, -0.842, 5.75], [-2.687, 3.52, 5.75], [-0.0, 7.883, 5.75], [-0.0, 3.52, 5.75], [-5.374, 3.52, 5.75], [-5.374, -0.842, 5.75], [-2.688, 2.053, 5.5], [-2.688, 6.415, 5.5], [-0.001, 2.053, 5.5], [-0.001, 6.415, 5.5], [-5.374, -2.309, 5.5], [-5.374, 2.053, 5.5], [-4.031, 1.495, 6.079], [-4.031, 5.857, 6.079], [-1.344, 1.495, 6.079], [-1.344, 5.857, 6.079], [-6.717, -2.868, 6.079], [-6.717, 1.495, 6.079], [-4.031, 4.211, 6.15], [-4.031, -0.152, 6.15], [-1.344, 4.211, 6.15], [-1.344, -0.152, 6.15], [-6.718, -0.152, 6.15], [-6.718, 4.211, 6.15], [-4.03, 0.046, 7.84], [-4.03, 4.408, 7.84], [-1.344, 0.046, 7.84], [-1.344, 4.408, 7.84], [-6.717, 4.408, 7.84], [-6.717, 0.046, 7.84], [-4.03, 1.653, 7.819], [-4.03, 6.016, 7.819], [-1.344, 1.653, 7.819], [-1.344, 6.016, 7.819], [-6.717, -2.709, 7.819], [-6.717, 1.653, 7.819], [-2.687, 2.186, 8.544], [-2.687, 6.549, 8.544], [-0.0, 2.186, 8.544], [-0.0, 6.549, 8.544], [-5.373, -2.176, 8.544], [-5.373, 2.186, 8.544], [-2.687, 3.834, 8.544], [-2.687, -0.528, 8.544], [-0.0, 3.834, 8.544], [-0.0, 8.196, 8.544], [-5.373, -0.528, 8.544], [-5.373, 3.834, 8.544], [-2.687, 0.006, 10.138], [-2.687, 4.37, 10.137], [-0.0, 0.006, 10.138], [0.001, 4.37, 10.137], [-5.374, 4.37, 10.138], [-5.373, 0.006, 10.138], [-2.687, 1.65, 10.139], [-2.687, 6.013, 10.14], [0.0, 1.65, 10.139], [-0.0, 6.013, 10.14], [-5.373, -2.712, 10.139], [-5.374, 1.65, 10.139], [-4.031, 2.22, 10.832], [-4.029, -2.143, 10.836], [-1.344, 2.221, 10.83], [-1.344, 6.582, 10.836], [-6.715, -2.141, 10.832], [-6.717, 2.22, 10.834], [-4.031, 3.831, 10.845], [-4.03, -0.532, 10.847], [-1.343, 3.831, 10.843], [-1.343, -0.531, 10.848], [-6.716, -0.531, 10.846], [-6.717, 3.832, 10.849], [-4.03, -0.681, 12.584], [-4.027, 3.683, 12.575], [-1.347, -0.681, 12.581], [-1.344, 3.685, 12.574], [-6.716, 3.681, 12.581], [-6.716, -0.68, 12.583], [-4.031, 2.038, 12.524], [-4.03, 6.399, 12.529], [-1.343, 2.038, 12.522], [-1.344, 6.401, 12.529], [-6.716, -2.326, 12.524], [-6.717, 2.038, 12.526], [-2.686, 1.363, 12.952], [-2.686, 5.724, 12.974], [-8.06, -2.999, 12.947], [-8.061, 1.36, 12.96], [-5.372, 5.725, 12.963], [-5.374, 1.36, 12.955], [-2.686, 4.239, 13.154], [-2.687, -0.117, 13.159], [-0.001, 4.241, 13.154], [-0.001, 8.607, 13.161], [-5.373, -0.119, 13.16], [-5.372, 4.241, 13.161], [-3.861, 9.191, 16.122], [-6.18, 6.734, 16.151], [-9.629, 7.355, 16.126], [-5.021, 3.613, 16.094], [-7.32, 9.812, 16.15], [-10.778, 1.734, 16.157], [-8.461, 4.207, 16.104], [-10.315, 3.812, 18.888], [-4.564, 5.688, 18.886], [-8.01, 6.303, 18.903], [-3.393, 11.279, 18.904], [-5.716, 8.807, 18.88], [-9.176, 9.439, 18.877], [-6.848, 3.178, 18.9], [-3.977, 9.402, 21.533], [-6.28, 6.909, 21.533], [-9.734, 7.533, 21.533], [-5.129, 3.793, 21.533], [-7.432, 10.025, 21.533], [-10.886, 1.924, 21.533], [-8.583, 4.416, 21.533], [-10.502, 3.793, 24.291], [-4.745, 5.663, 24.291], [-8.199, 6.286, 24.291], [-3.593, 11.272, 24.291], [-5.896, 8.779, 24.291], [-9.351, 9.402, 24.291], [-7.048, 3.17, 24.291]]}, "run_times": ["search of a film's placings with PET-MAD (124 atoms): 61 s on 16 vCPUs (AMD EPYC).", "r²SCAN+rVV10 relaxation of a slab, 5 runs (28 to 124 atoms): 35 to 559 s each on 16 vCPUs (AMD EPYC, Intel Xeon).", "r²SCAN+rVV10 relaxation of a joined cell (124 atoms): 226 s on 16 vCPUs (Intel Xeon).", "r²SCAN+rVV10 relaxation of a bare slab, 2 runs (96 atoms): 39 to 108 s each on 16 vCPUs (AMD EPYC, Intel Xeon).", "r²SCAN+rVV10 relaxation of a bare film in the DFT code, 2 runs (28 atoms): 95 to 142 s each on 16 vCPUs (Intel Xeon).", "r²SCAN+rVV10 single point of a crystal (4 atoms): 3 s on 16 vCPUs (AMD EPYC).", "HSE06 single point of a crystal (4 atoms): 8 s on 16 vCPUs (AMD EPYC).", "r²SCAN+rVV10 single point of a joined cell (124 atoms): 35 s on 16 vCPUs (AMD EPYC)."]}